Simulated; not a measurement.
{"formula": "FeNb2O6", "space_group": "P4_2/mnm", "property": "electric field gradients and quadrupole couplings", "method": {"name": "r²SCAN+U (U = 2.5 eV on Fe)", "program": "dft", "known_error": "In our tests on 74 crystals, none a known magnet or with a U, 83 quadrupole couplings lay typically 10% from the measured ones, but small ones can be far off, and in four salts with nearly degenerate d orbitals Fe's Mössbauer splittings were mostly 1.6 to 3 times too large."}, "notes": ["The gradients are for atoms at rest. Vzz is the tensor's principal value of largest size. A coupling is the size of eQVzz/h, for the isotope's tabulated quadrupole moment Q (Stone, IAEA, INDC(NDS)-0833, 2021). A site's number counts its element's sites in the structure's order.", "The gradients are those of the magnetic state, whose order, uneven filling of the orbitals or slight distortion can give a site a gradient or an asymmetry that the structure's symmetry forbids. Where it makes a site's atoms differ, the largest is given. An NQR line leaves out the hyperfine field of that order, which would split it.", "The remaining notes are on the crystal's structure and ground state.", "In our tests on oxides, the gap in r²SCAN with a U missed measured ones by 0.5 eV on average, and was about as often too wide as too narrow.", "r²SCAN+U can choose the wrong magnetic order, or give one to a crystal that really has none."], "caution": "Some of these results are doubtful; see the notes after them.", "values": {"sites": {"Fe": {"Vzz_1e21_V_per_m2": 17.4, "asymmetry": 0.33}, "Nb": {"Vzz_1e21_V_per_m2": 2.21, "asymmetry": 0.3, "Vzz_axis": "at right angles to c", "isotope": "93Nb", "quadrupole_coupling_size_MHz": 17.1, "highest_NQR_line_MHz": 2.83}, "O1": {"Vzz_1e21_V_per_m2": 2.86, "asymmetry": 0.18, "isotope": "17O", "quadrupole_coupling_size_MHz": 1.77, "highest_NQR_line_MHz": 0.527}, "O2": {"Vzz_1e21_V_per_m2": 2.64, "asymmetry": 0.94, "isotope": "17O", "quadrupole_coupling_size_MHz": 1.63, "highest_NQR_line_MHz": 0.436}}}, "structure": {"cell": {"a": 4.776, "c": 9.175}, "sites": [["Fe", "2a", 0, 0, 0], ["Nb", "4e", 0, 0, 0.3305], ["O", "4f", 0.311, 0.311, 0], ["O", "8j", 0.2934, 0.2934, 0.3209]], "relaxed_in": "r²SCAN+U (U = 2.5 eV on Fe)", "starting_structure": "a guess, made by putting other elements into another crystal's structure, and relaxing or resizing it with learned potentials"}, "ground_state": {"method": "r²SCAN+U", "program": "dft", "energy_above_hull_meV_per_atom": 24, "magnetic_order": "antiferromagnetic"}, "notes_on_the_results": {"notes": ["By Löwdin's projections, Nb's d orbitals hold 2.98 electrons, and dxy + dx²−y² − (dxz + dyz)/2 − dz² is +0.03, with z along the axis of Vzz. These counts move charge from anions to cations, so they compare only between sites with like neighbours, and to about 0.03 electron. A positive imbalance makes Vzz more positive, but uneven p orbitals, which aren't counted, often outweigh it.", "Where the asymmetry is near 1, Vzz's sign and axis say little.", "The remaining notes are on the crystal's structure and ground state.", "The crystal lies 24 meV per atom above another structure of this formula, a measured one (COD 1008356) in space group Pbcn.", "The electrons with a U may settle in several states, and this is the lowest that a search found in this cell."]}, "run_times": {"this_property": ["r²SCAN+U single point with electric field gradients (36 atoms, 96 k-points, spin-polarised): 61 s on 16 vCPUs (AMD EPYC).", "r²SCAN+U single point (36 atoms, 96 k-points, spin-polarised): 52 s on 16 vCPUs (AMD EPYC).", "Together these used 30 vCPU-minutes."]}}